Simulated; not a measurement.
{"formula": "NiRu2Pt2", "space_group": "I4/mmm", "property": "orbital make-up of the electronic states", "method": {"name": "r²SCAN, with Löwdin's projections of the states", "program": "our DFT code", "known_error": "In our tests on 61 crystals, our DFT code and VASP agreed within 0.05 eV on a centre and 1 point on a share nine times in ten, but another choice of orbitals often changes a share by 10 to 60% of itself, and typically moves a centre by 0.1 eV, or by 0.3 for an early metal's d and 0.7 for a metal's p."}, "notes": ["Our DFT code projects the states on free atoms' orbitals, made orthogonal by Löwdin's method, and our own script averages over energy, so counts and shares are approximate.", "A shell's centre is the mean energy of the middle 80% of its filled states, over all its element's atoms, and its marks are the means around their 10% and 90% points. Its count includes its share of the bonds, so a formally empty shell has one too.", "Energies are from the Fermi level, and states are counted down to −12 eV. A shell may have gaps between its marks, so its centre is a mean and needn't be a level. Weight in a distant band can pull a mark far out, and the centre too.", "Densities of states are of both spins, and are converged to about 5%, except beside narrow peaks and in dips. Those at the Fermi level are averaged over about 0.1 eV, so beside a steep edge they take in its tail.", "The rest of the states lies in shells that aren't named, such as most elements' outer s, or in no orbital, as between the atoms. Most metals' empty p shells aren't projected on, so their neighbours' counts and shares take in part of that weight.", "These states are calculated without spin–orbit coupling, which would split Pt 5d.", "The remaining notes are on the crystal's structure and ground state.", "r²SCAN can give a metal moments that are too large, or that the real one lacks, and can choose the wrong order."], "caution": "The crystal's structure or ground state is in some doubt; see the notes after the results.", "values": {"filled_shells": {"Ni 3d": {"electrons_per_atom": 8.7, "centre_eV": -2.07, "lower_mark_eV": -4.4, "upper_mark_eV": -0.5}, "Ru 4d": {"electrons_per_atom": 7.1, "centre_eV": -3.21, "lower_mark_eV": -5.9, "upper_mark_eV": -0.7}, "Pt 5d": {"electrons_per_atom": 8.9, "centre_eV": -3.85, "lower_mark_eV": -6.2, "upper_mark_eV": -1.1}}, "states_at_the_fermi_level_per_eV_per_atom": 1.02, "mean_states_per_eV_per_atom_in_ranges_from_the_fermi_level": {"−1.5 to 0 eV": 1.23, "−0.3 to 0 eV": 1.0, "0 to 0.3 eV": 1.06, "0 to 1.5 eV": 0.93}, "shares_at_the_fermi_level_percent": {"Ru 4d": 39, "Ni 3d": 31, "Pt 5d": 22, "the rest": 8}, "states_at_the_fermi_level_per_eV_per_atom_of_its_element": {"Ni 3d": 1.57, "Ru 4d": 0.98, "Pt 5d": 0.57}}, "structure": {"cell": {"a": 2.705, "c": 18.727}, "sites": [["Ni", "2a", 0, 0, 0], ["Ru", "4e", 0, 0, 0.2036], ["Pt", "4e", 0, 0, 0.4041]], "relaxed_in": "r²SCAN", "starting_structure": "a calculated one from the Alexandria database"}, "ground_state": {"method": "r²SCAN", "program": "our DFT code", "energy_above_hull_meV_per_atom": 26, "magnetic_order": "ferromagnetic", "kind_of_order_is_decided_in_this_method": false}, "notes_on_the_results": {"notes": ["Within 1.5 eV of the Fermi level the density of states, per eV and atom and averaged over about 0.1 eV, is highest (1.65) at the lower end of that range. Within 1.5 eV of the Fermi level it is lowest (0.64) at the upper end of that range.", "The remaining notes are on the crystal's structure and ground state.", "The magnetic order is undecided, since the lowest states are too close to rank with confidence."]}, "run_times": {"this_property": ["Our DFT code, r²SCAN single point with density of states (5 atoms, 13×13×13 k-mesh, 24×24×24 k-mesh for the density of states, spin-polarised): 53 s on 16 vCPUs (AMD EPYC)."]}}